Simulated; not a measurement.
{"formula": "TiTaRh2", "space_group": "P4/mmm", "property": "electric field gradients and quadrupole couplings", "method": {"name": "r²SCAN", "program": "dft", "known_error": "In our tests on 74 crystals, none a known magnet or with a U, 83 quadrupole couplings lay typically 10% from the measured ones, but small ones can be far off, and in four salts with nearly degenerate d orbitals Fe's Mössbauer splittings were mostly 1.6 to 3 times too large."}, "notes": ["The gradients are for atoms at rest. Vzz is the tensor's principal value of largest size. A coupling is the size of eQVzz/h, for the isotope's tabulated quadrupole moment Q (Stone, IAEA, INDC(NDS)-0833, 2021).", "Spin–orbit coupling is left out, which can move the gradients at and beside Ta. In our tests it moved some heavy elements' by next to nothing, and Bi's in Bi₂Se₃ by over half."], "caution": "Some of these results are doubtful; see the notes after them.", "structure": {"cell": {"a": 4.086, "c": 3.647}, "sites": [["Ti", "1a", 0, 0, 0], ["Ta", "1c", 0.5, 0.5, 0], ["Rh", "2e", 0, 0.5, 0.5]], "relaxed_in": "r²SCAN", "starting_structure": "a calculated one from the Alexandria database"}, "values": {"sites": {"Ti": {"Vzz_1e21_V_per_m2": 0.89, "asymmetry": 0.05, "Vzz_axis": "along c", "isotope": "49Ti", "quadrupole_coupling_size_MHz": 5.34, "highest_NQR_line_MHz": 1.14}, "Ta": {"Vzz_1e21_V_per_m2": -4.73, "asymmetry": 0.06, "isotope": "181Ta", "quadrupole_coupling_size_MHz": 362, "highest_NQR_line_MHz": 77.6}, "Rh": {"Vzz_1e21_V_per_m2": 2.85, "asymmetry": 0.36}}}, "ground_state": {"method": "r²SCAN", "program": "dft", "energy_above_hull_meV_per_atom": 78, "magnetic_order": "antiferromagnetic"}, "notes_on_the_results": {"notes": ["At Ta and Rh, a coarser mesh of k-points may change the gradient by up to a quarter, or by 0.04 × 10²¹ V/m² where it is small.", "The gradients are those of the magnetic state, whose order, uneven filling of the orbitals or slight distortion can give a site a gradient or an asymmetry that the structure's symmetry forbids. Where it makes a site's atoms differ, the largest is given. Vzz runs from +2.61 to +2.85 at Rh. An NQR line leaves out the hyperfine field of that order, which would split it.", "The remaining notes are on the crystal's structure and ground state.", "Another structure of this formula, one from Alexandria in space group P4/mmm too but with its atoms arranged differently, lies 64 meV per atom below the crystal.", "DFT often gives a metal weak moments that the real one lacks, so this one's may not be real."]}, "run_times": {"this_property": ["r²SCAN single point with electric field gradients, 2 runs (8 atoms, spin-polarised): 50 s (1,560 k-points) and 2.3 min (3,136 k-points) on 16 vCPUs (Intel Xeon)."]}}